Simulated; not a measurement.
{"formula": "Cu2CoSiS4", "space_group": "I-42m", "property": "electric field gradients and quadrupole couplings", "method": {"name": "r²SCAN", "program": "dft", "known_error": "In our tests on 74 crystals, none a known magnet or with a U, 83 quadrupole couplings lay typically 10% from the measured ones, but small ones can be far off, and in four salts with nearly degenerate d orbitals Fe's Mössbauer splittings were mostly 1.6 to 3 times too large."}, "notes": ["The gradients are for atoms at rest. Vzz is the tensor's principal value of largest size. A coupling is the size of eQVzz/h, for the isotope's tabulated quadrupole moment Q (Stone, IAEA, INDC(NDS)-0833, 2021).", "The gradients are those of the magnetic state, whose order, uneven filling of the orbitals or slight distortion can give a site a gradient or an asymmetry that the structure's symmetry forbids. Where it makes a site's atoms differ, the largest is given. An NQR line leaves out the hyperfine field of that order, which would split it.", "The remaining notes are on the crystal's structure and ground state.", "r²SCAN can choose the wrong magnetic order, or give one to a crystal that really has none."], "caution": "The crystal's structure or ground state is in some doubt; see the notes after the results.", "values": {"sites": {"Cu": {"Vzz_1e21_V_per_m2": -1.69, "asymmetry": 0.08, "Vzz_axis": "along c", "isotope": "63Cu", "quadrupole_coupling_size_MHz": 9.0, "highest_NQR_line_MHz": 4.51}, "Co": {"Vzz_1e21_V_per_m2": 4.96, "asymmetry": 0.01, "isotope": "59Co", "quadrupole_coupling_size_MHz": 50.4, "highest_NQR_line_MHz": 10.8}, "Si": {"Vzz_1e21_V_per_m2": 0.25, "asymmetry": 0.04}, "S": {"Vzz_1e21_V_per_m2": 9.93, "asymmetry": 0.28, "isotope": "33S", "quadrupole_coupling_size_MHz": 16.7, "highest_NQR_line_MHz": 8.45}}}, "structure": {"cell": {"a": 5.195, "c": 10.418}, "sites": [["Cu", "4d", 0, 0.5, 0.25], ["Co", "2a", 0, 0, 0], ["Si", "2b", 0, 0, 0.5], ["S", "8i", 0.2376, 0.2376, 0.3785]], "relaxed_in": "r²SCAN", "starting_structure": "a measured one from the Crystallography Open Database"}, "ground_state": {"method": "r²SCAN", "program": "dft", "energy_above_hull_meV_per_atom": 0, "magnetic_order": "antiferromagnetic"}, "notes_on_the_results": {"notes": ["By Löwdin's projections, Cu's d orbitals hold 9.79 electrons, and dxy + dx²−y² − (dxz + dyz)/2 − dz² is −0.01, with z along the axis of Vzz. These counts move charge from anions to cations, so they compare only between sites with like neighbours, and to about 0.03 electron. A positive imbalance makes Vzz more positive, but uneven p orbitals, which aren't counted, often outweigh it.", "The remaining notes are on the crystal's structure and ground state.", "Without a U, the gap in r²SCAN of a compound with moments on an open d shell can be several times too narrow."]}, "run_times": {"this_property": ["r²SCAN single point with electric field gradients (16 atoms, 144 k-points, spin-polarised): 25 s on 16 vCPUs (AMD EPYC).", "r²SCAN single point (16 atoms, 144 k-points, spin-polarised): 33 s on 16 vCPUs (AMD EPYC).", "Together these used 15 vCPU-minutes."]}}